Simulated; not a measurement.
{"formula": "Co21Al2B6", "space_group": "Fm-3m", "property": "relaxed structure and formation energy", "method": {"name": "r²SCAN", "program": "dft", "known_error": "On magnetic metals in our tests, it missed measured formation enthalpies by 0.08 eV per atom and volumes by 2% on average. Its competing phases and elements may have used any of our builds. Put on one zero, their energies agreed within 0.13 meV per atom in nine of ten, but about one magnetic run in fifty ended in another state."}, "notes": ["A learned potential took the relaxation's first steps, and DFT finished it. No distortion of lower symmetry was looked for, except any that an order of spins or orbitals brings, so the crystal may be unstable against one.", "The hull is built from a list of measured and predicted phases of these elements, in the same method. Most of those were relaxed by a learned potential and then loosely by DFT, which in a few left the potential's cell as it was.", "In our tests the cohesive energies of 22 transition metals missed by 0.4 eV per atom on average, and a compound carries its elements' errors in proportion.", "The states at the Fermi level are averaged over about 0.1 eV.", "A label such as Co1 counts that element's sites, in the structure's order.", "Our list of phases has no other structure of this formula, so none was compared.", "r²SCAN puts the magnetic metals Cr, Fe and Co too low in energy beside many of their compounds, so one that has been made can seem unstable, most of all where that element is among its competing phases. In our tests, the formation energies of CoSb, Co₂P, Zr₂Co, HfCo₂, FeGe, FeSi and Cr₃Si lay about 0.1 to 0.2 eV per atom above measured ones, but those of Pt's alloys with Cr or Fe (CrPt₃, FePt, FePt₃ and Fe₃Pt) lay about as far below.", "r²SCAN can give a metal moments that are too large, or that the real one lacks, and can choose the wrong order."], "structure": {"cell": {"a": 10.385}, "sites": [["Co", "4a", 0, 0, 0], ["Co", "32f", 0.3824, 0.3824, 0.3824], ["Co", "48h", 0, 0.1711, 0.1711], ["Al", "8c", 0.25, 0.25, 0.25], ["B", "24e", 0.276, 0, 0]], "relaxed_in": "r²SCAN", "before_relaxation": {"source": "a calculated one from the Open Quantum Materials Database", "space_group": "Fm-3m", "cell": {"a": 10.448}, "sites": [["Co", "4a", 0, 0, 0], ["Co", "32f", 0.3823, 0.3823, 0.3823], ["Co", "48h", 0, 0.1687, 0.1687], ["Al", "8c", 0.25, 0.25, 0.25], ["B", "24e", 0.277, 0, 0]]}}, "values": {"formation_energy_eV_per_atom": -0.161, "energy_above_hull_meV_per_atom": 32, "cohesive_energy_eV_per_atom": 5.11, "band_gap_eV": 0.0, "states_at_fermi_level_per_eV_per_atom": 0.84, "unenhanced_sommerfeld_coefficient_mJ_per_K2_per_mol_of_atoms": 1.99, "density_g_per_cm3": 8.04, "volume_Å3_per_atom": 9.66, "magnetic_order": "ferromagnetic", "kind_of_order_is_decided_in_this_method": true, "net_moment_μB_per_formula_unit": 26.04, "dimensions_of_bonding": 3, "is_polar": false, "nearest_neighbours_Å": {"Co–B": 2.05, "Co–Co": 2.32, "Co–Al": 2.38}, "neighbours": {"Co1": "12 Co at 2.51 Å", "Co2": "3 B at 2.05 Å, 1 Al at 2.38 Å and 9 Co (3 at 2.44 and 6 at 2.57 Å)", "Co3": "2 B at 2.08 Å (153° apart), 10 Co (1 at 2.32, 5 at 2.51 and 4 at 2.57 Å) and 2 Al at 2.84 Å", "Al": "16 Co (4 at 2.38 and 12 at 2.84 Å)", "B": "8 Co (4 at 2.05 and 4 at 2.08 Å) [BCo₈ square antiprism]"}, "lowest_mixture_of_other_formulas": [{"formula": "Co", "share_of_atoms": 0.448}, {"formula": "CoB", "space_group": "Pnma", "share_of_atoms": 0.414, "formation_energy_eV_per_atom": -0.287, "structure_is_from": "the Materials Project"}, {"formula": "CoAl", "space_group": "Pm-3m", "share_of_atoms": 0.138, "formation_energy_eV_per_atom": -0.537, "structure_is_from": "the Materials Project"}], "energy_above_that_mixture_meV_per_atom": 32}, "notes_on_the_results": {"notes": ["The formation energy is relative to ferromagnetic fcc Co (lower in r²SCAN than its usual form), fcc Al and α-rhombohedral B."]}, "run_times": {"relaxation_and_ground_state": ["The learned potential PET-OMat, first guess at the structure, which DFT may not use (29 atoms): 8 s on 4 vCPUs (AMD EPYC).", "r²SCAN single point, 6 runs (29 atoms): from 10 s (3×3×3 k-mesh, spin-polarised) to 2.4 min (7×7×7 k-mesh, spin-polarised) on 4 vCPUs, summing to 5.0 min.", "r²SCAN single point (29 atoms, 6×6×6 k-mesh, spin-polarised, light settings): 20 s on 16 vCPUs (Intel Xeon).", "r²SCAN single point (58 atoms, 108 k-points, spin-polarised, light settings): 4 s on one H100 GPU.", "r²SCAN relaxation, 2 runs (spin-polarised): 5 s (29 atoms, 5×5×5 k-mesh, 8 steps) and 6 s (58 atoms, 72 k-points, 7 steps) on one H100 GPU.", "r²SCAN relaxation, 2 runs (29 atoms, 5×5×5 k-mesh, spin-polarised): 68 s (6 steps) and 2.2 min (7 steps) on 4 vCPUs (Intel Xeon).", "r²SCAN single point (29 atoms, 6×6×6 k-mesh, spin-polarised, light settings): 2.2 min on 16 vCPUs (AMD EPYC).", "r²SCAN single point, 5 runs (spin-polarised, light settings): from 41 s to 6.0 min (both of those: 29 atoms, 6×6×6 k-mesh) on one H100 GPU, summing to 14 min.", "r²SCAN single point, with its SCF unconverged, 2 runs (29 atoms, 6×6×6 k-mesh, spin-polarised, light settings): 4.2 to 8.2 min each on 4 vCPUs (Intel Xeon 6975P-C).", "r²SCAN single point with band energies (29 atoms, 7×7×7 k-mesh, bands at 47 k-points, spin-polarised): 4 s on one H100 GPU.", "Together these used 2.1 vCPU-hours and 14 min of an H100."]}}